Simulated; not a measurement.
{"formula": "TiAl3", "space_group": "I4/mmm", "property": "relaxed structure and ground state", "method": {"name": "HSEsol", "program": "dft", "in_general": "The crystal is relaxed with density functional theory in a plane-wave PAW code, using HSEsol, a hybrid of PBEsol with a quarter of exact exchange at short range, with spin. DFT starts from a learned potential's guess (PET-MAD or PET-OMat) where that lies near the starting structure, and from the starting structure too where the guess goes far. A few collinear magnetic orders are tried wherever a moment survives, and the relaxation keeps the starting symmetry unless such an order lowers it. All this is at 0 K, for perfectly ordered crystals, without zero-point energy, spin–orbit coupling, a Hubbard U or long-range dispersion forces. Here r²SCAN relaxes each crystal first and searches its magnetic orders. HSEsol then relaxes it again on a coarser k-mesh, and its energy is corrected to the usual mesh by the change that r²SCAN shows between the two. In HSE06, where we tested it, that leaves an error of about 2 meV per atom in an insulator, and up to 20 in a metal. Where both functionals give a crystal no moments and a gap of over 0.15 eV, and r²SCAN shows that the coarser mesh displaces its structure, that is corrected in the same way.", "caveats": ["HSEsol keeps HSE06's screening length, which HSE06's authors chose partly by its agreement with 13 solids' measured band gaps."]}, "notes": ["HSEsol began from r²SCAN's result, and ran on a coarser k-mesh. Its energy is corrected to the usual mesh by the change that r²SCAN shows between the two, which in a metal leaves it uncertain by 5 to 20 meV per atom."], "values": {"volume_Å3_per_atom": 15.4, "density_g_per_cm3": 3.47, "formation_energy_eV_per_atom": -0.44, "band_gap_eV": 0.0, "magnetic_order": "none"}, "structure": {"cell": {"a": 3.795, "c": 8.551}, "sites": [["Ti", "2a", 0, 0, 0], ["Al", "2b", 0, 0, 0.5], ["Al", "4d", 0, 0.5, 0.25]], "relaxed_in": "HSEsol", "starting_structure": "a calculated one from the Materials Project", "before_relaxation": {"space_group": "I4/mmm", "cell": {"a": 3.822, "c": 8.561}, "sites": [["Ti", "2a", 0, 0, 0], ["Al", "2b", 0, 0, 0.5], ["Al", "4d", 0, 0.5, 0.25]]}}, "notes_on_the_results": {"notes": ["Relaxed TiAl₃: space group I4/mmm, 4 atoms in the primitive cell, 15.40 Å³ per atom, 3.47 g/cm³", "Neighbours: Ti has 12 Al (4 at 2.68 and 8 at 2.86 Å) [cuboctahedron]. Al1 has 4 Ti at 2.68 Å and 8 Al at 2.86 Å [cuboctahedron]. Al2 has 8 Al (4 at 2.68 and 4 at 2.86 Å) and 4 Ti at 2.86 Å [cuboctahedron]. The shortest Ti–Ti distance is 3.80 Å.", "Formation energy: −0.440 eV per atom, from ω-Ti (space group P6/mmm, ferrimagnetic in the lowest state that our search found in HSEsol, unlike the real metal; HSEsol puts this form 27 meV per atom lower than hcp Ti) and fcc Al (space group Fm-3m).", "Magnetism: no moments. No lower state with moments came from a search in r²SCAN, or from a start with high spins in HSEsol.", "r²SCAN had relaxed the crystal to 15.65 Å³ per atom.", "Band gap (HSEsol): none, so it is a metal."]}, "run_times": {"this_calculation": ["r²SCAN single point, 9 runs: from 3 s (4 atoms, 147 k-points, spin-polarised) to 10 s (8 atoms, 256 k-points, spin-polarised, light settings) on 4 vCPUs, summing to 46 s.", "r²SCAN relaxation, 2 runs (4 atoms): 6 s (600 k-points, 4 steps) and 12 s (3,456 k-points, 5 steps) on 4 vCPUs.", "HSEsol single point, 3 runs (4 atoms, 432 k-points): from 17 s to 70 s (spin-polarised) on 16 vCPUs (AMD EPYC), summing to 2.1 min.", "HSEsol relaxation (4 atoms, 432 k-points, 4 steps): 52 s on 16 vCPUs (AMD EPYC).", "Together these used 52 vCPU-minutes."]}}